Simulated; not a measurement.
{"formula": "C10H10Br4", "space_group": "P2_1/c", "property": "electric field gradients and quadrupole couplings", "method": {"name": "r²SCAN+rVV10", "program": "dft", "known_error": "In our tests on 74 crystals, 83 quadrupole couplings of various elements lay typically 10% from the measured ones, and within 25% four times in five, though small ones can be far off."}, "notes": ["The gradients are for atoms at rest. Vzz is the tensor's principal value of largest size. A coupling is the size of eQVzz/h, for the isotope's tabulated quadrupole moment Q (Stone, IAEA, INDC(NDS)-0833, 2021). A site's number counts its element's sites in the structure's order.", "Our tests had no ²H. Where water or a CH₃, NH₃ or NH₄ group turns, a measured coupling is an average, and can be far smaller.", "The remaining notes are on the crystal's structure and ground state.", "In a crystal of molecules, the gap in r²SCAN+rVV10 was typically 35 to 45% narrower than by G₀W₀ in our tests."], "values": {"sites": {"C1": {"Vzz_1e21_V_per_m2": 2.46, "asymmetry": 0.49}, "C2": {"Vzz_1e21_V_per_m2": 4.86, "asymmetry": 0.24}, "C3": {"Vzz_1e21_V_per_m2": 2.48, "asymmetry": 0.46}, "C4": {"Vzz_1e21_V_per_m2": 2.84, "asymmetry": 0.14}, "C5": {"Vzz_1e21_V_per_m2": 4.74, "asymmetry": 0.26}, "H1": {"Vzz_1e21_V_per_m2": 2.8, "asymmetry": 0.04, "isotope": "2H", "quadrupole_coupling_size_MHz": 0.193, "highest_NQR_line_MHz": 0.147}, "H2": {"Vzz_1e21_V_per_m2": 2.75, "asymmetry": 0.03, "isotope": "2H", "quadrupole_coupling_size_MHz": 0.19, "highest_NQR_line_MHz": 0.144}, "H3": {"Vzz_1e21_V_per_m2": 2.72, "asymmetry": 0.02, "isotope": "2H", "quadrupole_coupling_size_MHz": 0.188, "highest_NQR_line_MHz": 0.142}, "H4": {"Vzz_1e21_V_per_m2": 2.81, "asymmetry": 0.08, "isotope": "2H", "quadrupole_coupling_size_MHz": 0.194, "highest_NQR_line_MHz": 0.15}, "H5": {"Vzz_1e21_V_per_m2": 2.74, "asymmetry": 0.04, "isotope": "2H", "quadrupole_coupling_size_MHz": 0.189, "highest_NQR_line_MHz": 0.144}, "Br1": {"Vzz_1e21_V_per_m2": 72.9, "asymmetry": 0.05, "Vzz_axis": "towards a neighbouring C", "isotope": "79Br", "quadrupole_coupling_size_MHz": 544, "highest_NQR_line_MHz": 272}, "Br2": {"Vzz_1e21_V_per_m2": 71.9, "asymmetry": 0.03, "Vzz_axis": "towards a neighbouring C", "isotope": "79Br", "quadrupole_coupling_size_MHz": 537, "highest_NQR_line_MHz": 268}}}, "structure": {"cell": {"a": 6.783, "b": 9.87, "c": 9.023, "beta": 103.27}, "sites": [["C", "4e", 0.0501, 0.0891, 0.1251], ["C", "4e", 0.1139, 0.1822, 0.2564], ["C", "4e", 0.1471, 0.589, 0.4679], ["C", "4e", 0.1921, 0.5007, 0.5915], ["C", "4e", 0.3117, 0.675, 0.4359], ["H", "4e", -0.0087, 0.232, 0.2939], ["H", "4e", 0.2181, 0.1351, 0.3521], ["H", "4e", 0.3116, 0.6837, 0.3158], ["H", "4e", 0.3443, 0.5006, 0.6636], ["H", "4e", 0.4601, 0.6438, 0.5007], ["Br", "4e", 0.2768, 0.1656, 0.6998], ["Br", "4e", 0.2877, 0.6344, 0.0023]], "relaxed_in": "r²SCAN+rVV10", "starting_structure": "a measured one from the Crystallography Open Database"}, "ground_state": {"method": "r²SCAN+rVV10", "program": "dft", "energy_above_hull_meV_per_atom": 103, "magnetic_order": "none"}, "notes_on_the_results": {"notes": ["By Löwdin's projections, Br1's p orbital along the axis of Vzz holds 1.24 electrons, and the two across it 1.96 each on average; Br2's p orbital along the axis of Vzz holds 1.24 electrons, and the two across it 1.96 each on average. These counts move charge from anions to cations, so they compare only between sites with like neighbours, and to about 0.03 electron. In our tests such counts followed large changes of a gradient, but not always those of about 10%."]}, "run_times": {"this_property": ["r²SCAN+rVV10 single point with electric field gradients (48 atoms, 72 k-points): 18 s on 16 vCPUs (AMD EPYC).", "r²SCAN+rVV10 single point (48 atoms, 72 k-points): 25 s on 16 vCPUs (AMD EPYC).", "Together these used 11 vCPU-minutes."]}}